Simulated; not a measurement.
{"formula": "YMoB4", "space_group": "Pbam", "property": "point defect", "of": {"defect": "C on B's site", "site": ["B", "4h", 0.1138, 0.5473, 0.5]}, "method": {"name": "r²SCAN supercell at one k-point, searched from several starting structures in PBEsol, corrected for its size, and set against HSE06's band edges", "program": "VASP 6.6.1, with our DFT code for the band edges and the permittivity, and pydefect 0.10.1 for the correction"}, "notes": ["Aligned by the mean electrostatic potential, HSE06's valence-band top lies 0.25 eV below r²SCAN's, and its conduction-band bottom 0.04 eV below r²SCAN's, whose gap is 0.32 eV with the supercell's settings. Unless it is said below, a deep level stays put while those edges move, so its depth changes by that edge's shift.", "Only the nearest neighbours are listed, so longer bonds may be left out.", "The remaining notes are on the crystal's structure and ground state.", "In an intermetallic compound, boride, carbide or silicide of a transition metal, the gap in r²SCAN can be too wide as well as too narrow."], "caution": "Some of these results are doubtful; see the notes after them.", "values": {"host_band_gap_eV": 0.53, "stable_charges": [1, 0], "transition_levels": [{"charges": "+1/0", "above_valence_band_eV": 0.52, "below_conduction_band_eV": 0.01, "kind": "shallow donor"}], "formation_energy_with_fermi_level_at_valence_band_top_eV": {"+1": 0.3, "0": 0.82}, "formation_energy_with_fermi_level_in_mid_gap_eV": 0.57, "growth_for_these_energies": {"favours_the_defect": "most", "chemical_potentials_from_elements_at_0_K_eV": {"C": -0.18, "B": -0.67}, "in_equilibrium_with": ["solid MoB from the Materials Project", "solid YB₂C₂ from the Materials Project", "solid Y₄B₃C₄ (structure by analogy)"]}}, "structure": {"cell": {"a": 6.024, "b": 11.638, "c": 3.623}, "sites": [["Y", "4g", 0.1272, 0.1496, 0], ["Mo", "4g", 0.1285, 0.417, 0], ["B", "4h", 0.0241, 0.6933, 0.5], ["B", "4h", 0.1138, 0.5473, 0.5], ["B", "4h", 0.1339, 0.9682, 0.5], ["B", "4h", 0.2141, 0.8142, 0.5]], "relaxed_in": "r²SCAN", "starting_structure": "a measured one from the Crystallography Open Database"}, "ground_state": {"method": "r²SCAN", "program": "our DFT code", "energy_above_hull_meV_per_atom": 0, "magnetic_order": "none"}, "notes_on_the_results": {"notes": ["Charges from +1 to −1 were calculated, in a supercell of 96 atoms whose images lie 9.4 Å apart. There, at one mean-value k-point, away from Γ, VASP relaxed twelve defect structures with PBEsol, and then, with r²SCAN, the best at each charge that the defect held. A relaxation stops, often at its first step in the second functional, once it is predicted to gain under 4 meV more in the first or 8 meV in the second, and that gain is counted. One that runs out of steps may have up to 50 meV left. The size correction (after Kumagai and Oba) uses a static permittivity of 29 to 34 by axis, from our DFT code's perturbation theory with r²SCAN. That functional gives this crystal a direct gap of only 0.46 eV, so the permittivity is a rough one, from a coarse k-mesh that avoids the points of high symmetry. Of three sites it is on the one that is lowest at a charge of +1, by 0.05 and 0.13 eV in PBEsol. Its other charges were started only there, and on another site its levels may differ. Of the four sites that B has, only three were calculated.", "The level (+1/0) is shallow: no deeper state of its electron was found by a search that began in PBEsol, and a hydrogen-like model with a calculated band mass of 0.49 free-electron masses binds it by under 0.01 eV.", "At a charge of +1, it has 3 B at 1.69 to 1.72 Å, where B had 3 B at 1.77 Å.", "At a charge of −1 the extra electrons spread widely from each of the search's usual starting structures that settled in PBEsol, whose conduction band lies too low. So four distorted starting structures were relaxed again at a k-point where that band lies 0.14 eV higher. None gave a settled structure with those electrons localised in the gap. A DX centre isn't ruled out."], "on_the_method": {"known_error": "Twenty donors' levels were 0.15 eV from measured ones on average, but the seven deeper than 0.1 eV were 0.4 off and the worst 1.4; formation energies were 0.5 eV off for Schottky and Frenkel pairs, nearly all in halides, and a like calculation of neutral oxygen vacancies was 0.8 eV off."}}, "run_times": {"this_property": ["Our DFT code, r²SCAN single point (24 atoms, 32 k-points): 6 s on 4 vCPUs (AMD EPYC 9R45).", "Our DFT code, HSE06 single point with band energies (24 atoms, 64 k-points, bands at 6 k-points): 3.3 min on 16 vCPUs (Intel Xeon).", "Our DFT code, r²SCAN single point with band energies (24 atoms, 72 k-points, bands at 4 k-points): 10 s on 4 vCPUs (AMD EPYC).", "Our DFT code, r²SCAN DFPT permittivity and Born charges with their ground state (24 atoms, 30 k-points): 3.0 min on 16 vCPUs (Intel Xeon).", "Our DFT code, r²SCAN DFPT Γ-point phonons with their ground state (24 atoms, 30 k-points): 32 min on 16 vCPUs (Intel Xeon).", "pydefect, finite-size charge corrections, 11 runs: 2 to 4 s each on 4 vCPUs, summing to 27 s.", "Its runs, timed or not, include those on the perfect crystal, and any on an element, but not those behind its hull of competing phases."]}}